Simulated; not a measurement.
{"formula": "BaFeO3", "space_group": "P6_3/mmc", "property": "band gap", "method": {"name": "HSE06, without phonons or spin–orbit coupling", "program": "The DFT code, with its own PAW data", "known_error": "In our tests on 44 magnetic insulators of 3d metals, HSE06 missed the measured gap, mostly an edge of absorption, by 0.7 eV on average, and was usually too wide."}, "notes": ["HSE06 can hold up moments and open a false gap in a compound that is really a metal, as many with one d electron or a mixed valence are.", "The remaining notes are on the crystal's structure and ground state.", "A crystal with this formula and space group has been made, but this one began from another, predicted structure, and needn't have the same arrangement of atoms.", "r²SCAN+U can choose the wrong magnetic order, or give one to a crystal that really has none."], "caution": "The crystal's structure or ground state is in some doubt; see the notes after the results.", "structure": {"cell": {"a": 5.684, "c": 9.342}, "sites": [["Ba", "2a", 0, 0, 0], ["Ba", "2c", "1/3", "2/3", 0.25], ["Fe", "4f", "1/3", "2/3", 0.6122], ["O", "6g", 0.5, 0, 0], ["O", "6h", 0.816, 0.632, 0.25]], "relaxed_in": "r²SCAN+U (U = 2.5 eV on Fe)", "starting_structure": "a calculated one from the Alexandria database"}, "values": {"band_gap_eV": 0.47, "gap_type": null, "least_direct_gap_eV": null, "sizes_of_the_largest_moments_within_atomic_spheres_μB": {"Fe": 3.77}}, "ground_state": {"method": "r²SCAN+U", "program": "dft", "energy_above_hull_meV_per_atom": 28, "band_gap_eV": 0.0, "magnetic_order": "antiferromagnetic"}, "notes_on_the_results": {"notes": ["The band edges were sought over the whole zone, but the least direct gap wasn't.", "HSE06's state is the lowest that the DFT code found in a search among other orbitals, spin states and valences, in the ground state's cell and magnetic order.", "It lies 0.9 meV per atom below the state that HSE06 reaches without a search, which over the whole zone has no gap, or one under 0.05 eV.", "So the result hangs on a very small difference in energy.", "Atoms of Fe whose moments are alike in size in r²SCAN+U, at about 3.46 μB, have from 3.45 to 3.78 μB in it.", "Its electrons have less symmetry than the structure, which wasn't relaxed in that state.", "A distortion would probably widen the gap.", "The search can miss a lower state, and doesn't try orders of the charges or orbitals that need a larger cell.", "The gap is from a k-mesh of 75 points, and is 2% narrower on one of 196.", "The remaining notes are on the crystal's structure and ground state.", "The crystal lies 28 meV per atom above another structure of this formula, in space group R3m.", "The crystal comes out as a metal with its U, which suits insulators: a U favours moments, and an order of charges or orbitals that would open a gap can be missed."]}, "run_times": {"this_property": ["HSE06 single point (20 atoms, 75 k-points, spin-polarised): 40 s on 16 vCPUs (Intel Xeon).", "HSE06 search for a lower state of the electrons (20 atoms, 75 k-points, spin-polarised): 14 min on 16 vCPUs (Intel Xeon).", "HSE06 single point with a search for the band edges (20 atoms, 75 k-points, spin-polarised): 65 s on 16 vCPUs (Intel Xeon).", "HSE06 single point with a search for the band edges, on a denser k-mesh (20 atoms, 196 k-points, spin-polarised): 2.8 min on 16 vCPUs (Intel Xeon).", "HSE06 single point, repeated for the band edges of the state without a search (20 atoms, 75 k-points, spin-polarised): 97 s on 16 vCPUs (Intel Xeon).", "HSE06 single point for the band edges of the state without a search (20 atoms, 75 k-points, spin-polarised): 81 s on 16 vCPUs (Intel Xeon).", "Together these used 5.6 vCPU-hours."]}}